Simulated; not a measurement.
{"property": "hyperfine couplings of a paramagnetic defect, as ESR and ENDOR would see them", "host": "wurtzite GaN", "formula": "GaN", "defect": "As on a site of N next to Sc on a site of Ga", "symbol": "As_N–Sc_Ga", "charge": 2, "spin_S": "1", "method": "Every coupling is calculated by DFT, and not measured, in the plane-wave PAW program VASP 6.6.1 (a patched build), with the tensors as in Szász, Hornos, Marsman and Gali (Phys. Rev. B 88, 075202). Each is under its method's name: the screened hybrid HSE06; DD-PBE0, an unscreened hybrid with a share of 1/ε∞ = 0.184 of exact exchange (with ε∞ from r²SCAN in our DFT code); the meta-GGA r²SCAN; or the GGA PBEsol. With less exact exchange a trapped carrier tends to spread further. The cell has 156 sites, on r²SCAN's lattice from our DFT code, with the Γ point alone, a cutoff of 405 eV and the PAW files As_GW, Ga_d_GW, N and Sc_sv. The starting structure and the spin came from an earlier search over sites, shapes and spins, in r²SCAN and HSE06 in our DFT code. HSE06 relaxed it at that spin, aiming at forces under 0.05 eV/Å. Each method was then made self-consistent at that one structure and spin, from HSE06's orbitals. To show the one k-point's error, which is probably smaller in the hybrids, PBEsol was also run on a 2×2×2 Monkhorst–Pack mesh. The contact term includes VASP's perturbative term for the core's polarisation at N and Sc, which VASP finds with a GGA's potential in every method. It leaves out the frozen core's polarisation at As and Ga. No zero-field splitting is given, since this method can't give one for spins on heavier atoms or on separate anions. The calculation is scalar-relativistic, with no spin–orbit coupling, and so has no g shift and no orbital term. It has no vibrations either. Nuclear spins, moments and abundances are from EasySpin's table, after Stone (IAEA INDC(NDS)-0658 and 0650).", "lab_check": "For nuclei other than transition-metal guests' own, the method passed its check against 73 measured couplings of 45 centres: HSE06's median error in a coupling's size was 7%, with 65 within 30%. DD-PBE0's was 7%, r²SCAN's 10% and PBEsol's 19%. HSE06's median error in 16 measured quadrupole couplings' sizes was 8%, and 58 of 71 centres had the point group of their source's model. Signs weren't checked, and many of the measured values were read from abstracts or from others' tables. Another 8 measured centres have no finished calculation.", "known_error": "In tests in HSE06 on a few centres, the largest coupling of the atom with the most spin changed by up to 7% in a cell twice as large (5 centres, in SiC, AlN, Si₃N₄ and HfO₂), by up to 3% with a higher cutoff and finer grids (9 centres), and by under 1% when relaxed further (10). In the first two of those tests, weaker couplings changed by up to 11% and 6%. All of those were at the Γ point. For five more centres in smaller cells of InGaZnO₄, In₂O₃ and ZnO, three of them at a mean-value point, the higher cutoff and finer grids changed none by over 4%. In narrower gaps the spin reaches further, and the errors are larger: for Se⁺ in Si, in PBEsol, 512 sites on a mesh changed the nearest Si's coupling by about 20%, and a weaker one by over a factor of two. Each PAW file was tested on a few small radicals or free ions, against all-electron X2C in PySCF in the same functional, with the coupling's operator by our own code. Each isotope below has VASP's error in a for the worst test with s-like spin, and for the worst with pure p or d spin, whose a comes from polarisation alone, where there was such a test. Those errors are percentages of the all-electron HSE06 value, and a positive one lies on the side away from zero. With p or d spin, much of r²SCAN's and PBEsol's difference from HSE06 in a is this error in the core's treatment, so b and the atoms' spins compare the functionals more fairly. The field gradients weren't tested in that way. Quadrupole couplings of B, Zn, Ga, Ge and In may be somewhat off. Searching 61 defects again, with three times the random moves, found a lower state at 7 of their 183 stable charges (4%).", "definitions": "Couplings are for H = S·A·I, with the state's whole spin S, and include the sign of the isotope's magnetic moment. The isotropic part a is the contact term. The axial part b is half of the dipolar principal value of largest size, so an axial tensor has a + 2b along its axis and a − b across it. At g = 2, 28.0 MHz splits a line by 1 mT. Vzz is the electric field gradient's principal value of largest size, and η is |Vxx − Vyy|/|Vzz|. In the methods other than HSE06, b and Vzz are from the principal values whose axes lie nearest to HSE06's. An atom's spin is the net spin, in electrons, of all the space that is nearer to it than to any other atom, so a vacancy's is shared among its neighbours. The parts by angular momentum are those within its PAW sphere, which misses much of a diffuse orbital and can take in some of a neighbour's. Places are in Å from the defect's middle. They and the axes are in the Cartesian frame of the primitive cell below. A small v is a vacancy.", "notes": ["Another state, with S = 0, was relaxed too, and in HSE06 lies 0.22 eV above this one."], "structure_in_HSE06": {"in_words": "One As lies on a 4-fold site of N, with 3 Ga at 2.39 to 2.41 Å and 1 Sc at 2.52 Å. One Sc lies 0.85 Å from a 4-fold site of Ga, with 4 N at 2.04 to 2.26 Å, 1 As at 2.52 Å and 3 Ga at 2.73 Å. Those two atoms are 2.52 Å apart.", "atoms_as_element_x_y_z_spin": ["As 0.00 -0.01 1.26 0.82", "Sc 0.00 0.01 -1.26 -0.01", "N 1.77 1.01 -1.16 0.03", "N -1.77 1.01 -1.17 0.03", "N 0.00 -2.03 -1.15 0.05", "N 0.00 0.00 -3.53 0.00", "Ga 0.00 -2.15 2.33 0.06", "Ga 1.87 1.06 2.34 0.07", "Ga -1.87 1.06 2.33 0.07"]}, "spin_on_all_atoms_by_element": {"HSE06": {"As": 0.82, "Ga": 0.2, "N": 0.98, "Sc": -0.01}, "DD-PBE0": {"As": 0.78, "Ga": 0.21, "N": 1.02, "Sc": 0.0}, "r²SCAN": {"As": 0.69, "Ga": 0.17, "N": 1.14, "Sc": 0.0}, "PBEsol": {"As": 0.61, "Ga": 0.22, "N": 1.16, "Sc": 0.01}, "PBEsol on the mesh": {"As": 0.64, "Ga": 0.24, "N": 1.11, "Sc": 0.01}}, "isotopes": {"⁷⁵As": {"I": "3/2", "γ/2π_MHz/T": 7.315, "Q_barn": 0.314, "natural_abundance_percent": 100.0, "tests_on_radicals": {"with s-like spin": {"all_electron_a_in_HSE06_MHz": 1127, "VASP's_error_percent": {"HSE06": 2, "r²SCAN": -3, "PBEsol": 3}}, "with pure p spin": {"all_electron_a_in_HSE06_MHz": -25.0, "VASP's_error_percent": {"HSE06": 43, "r²SCAN": 218, "PBEsol": -30}}, "VASP's_error_in_b_in_HSE06_percent": 1}}, "⁴⁵Sc": {"I": "7/2", "γ/2π_MHz/T": 10.359, "Q_barn": -0.22, "natural_abundance_percent": 100.0, "tests_on_radicals": {"with pure d spin": {"all_electron_a_in_HSE06_MHz": -230, "VASP's_error_percent": {"HSE06": 3, "r²SCAN": -24, "PBEsol": 4}}, "with s-like spin": {"all_electron_a_in_HSE06_MHz": 1569, "VASP's_error_percent": {"HSE06": -4, "r²SCAN": 1, "PBEsol": -4}}, "VASP's_error_in_b_in_HSE06_percent": 13}}, "⁶⁹Ga": {"I": "3/2", "γ/2π_MHz/T": 10.248, "Q_barn": 0.171, "natural_abundance_percent": 60.108, "tests_on_radicals": {"with s-like spin": {"all_electron_a_in_HSE06_MHz": 1783, "VASP's_error_percent": {"HSE06": -1, "r²SCAN": -3, "PBEsol": 0}}, "with pure p spin": {"all_electron_a_in_HSE06_MHz": -310, "VASP's_error_percent": {"HSE06": 22, "r²SCAN": 31, "PBEsol": 5}}, "VASP's_error_in_b_in_HSE06_percent": -2}}, "¹⁴N": {"I": "1", "γ/2π_MHz/T": 3.078, "Q_barn": 0.02044, "natural_abundance_percent": 99.632, "tests_on_radicals": {"with s-like spin": {"all_electron_a_in_HSE06_MHz": 127, "VASP's_error_percent": {"HSE06": 2, "r²SCAN": 13, "PBEsol": 5}}, "with pure p spin": {"all_electron_a_in_HSE06_MHz": 26.2, "VASP's_error_percent": {"HSE06": 6, "r²SCAN": 67, "PBEsol": 22}}, "VASP's_error_in_b_in_HSE06_percent": 3}}}, "about_the_shells": "No symmetry was imposed on the runs. The approximate point group has those of the crystal's operations that keep the nearby atoms within 0.07 Å (0.2 Å in a flexible network, if its bonds match), and the main spins and their couplings within 15%, in HSE06 or on a mesh if one was run. Spins and tensors are averaged over it, since the supercell and its k-point often have less symmetry than the defect. Where they split like nuclei by more than that, the group found is too low. A shell is the nuclei of one element that lie about as far from the defect's middle and whose principal values match within about 5% of the largest, by symmetry or by chance. Its values are their mean, and its place, neighbours and axis are those of one of them. Only the defect's own atoms, those with the most spin and the most strongly coupled are given, and none that lies nearly as close to the defect's image in the next cell. The values are for one frozen structure, whose spin can be gathered on fewer atoms than ESR finds. A real centre that hops or tunnels between like distortions shows their average, and one on another of the host's sites may differ.", "approximate_point_group": "Cs", "shells": [{"nucleus": "⁷⁵As", "count": 1, "role": "the defect's own and the one with the most spin in HSE06", "place_Å": "0.00 -0.01 1.26", "neighbours": "3 Ga at 2.39 to 2.41 Å and 1 Sc at 2.52 Å", "spin_on_each_atom": {"HSE06": 0.82, "DD-PBE0": 0.777, "r²SCAN": 0.694, "PBEsol": 0.61, "PBEsol on the mesh": 0.64}, "spin_in_its_sphere_in_HSE06": {"s": 0.005, "p": 0.499, "d": 0.004}, "isotropic_a_MHz": {"HSE06": -44.1, "DD-PBE0": -49.6, "PBEsol": -7.89, "PBEsol on the mesh": -8.43}, "axial_b_MHz": {"HSE06": -86.7, "DD-PBE0": -82.1, "r²SCAN": -73.8, "PBEsol": -63.2, "PBEsol on the mesh": -65.4}, "principal_values_in_HSE06_MHz": [-217, 42.9, 42.1], "axis_of_b_in_HSE06": "0.00 -0.09 1.00", "quadrupole_coupling_eQVzz/h_MHz": {"HSE06": -277, "DD-PBE0": -264, "r²SCAN": -234, "PBEsol": -209, "PBEsol on the mesh": -215}, "η_in_HSE06": 0.02}, {"nucleus": "⁴⁵Sc", "count": 1, "role": "the defect's own", "place_Å": "0.00 0.01 -1.26", "from_the_nearest_atom_with_the_most_spin_Å": 2.52, "neighbours": "4 N at 2.04 to 2.26 Å, 1 As at 2.52 Å and 3 Ga at 2.73 Å", "spin_on_each_atom": {"HSE06": -0.006, "DD-PBE0": -0.003, "r²SCAN": 0.0, "PBEsol": 0.01, "PBEsol on the mesh": 0.008}, "spin_in_its_sphere_in_HSE06": {"s": -0.002, "p": -0.002, "d": -0.004}, "isotropic_a_MHz": {"HSE06": -11.8, "DD-PBE0": -11.1, "r²SCAN": -12.2, "PBEsol": -8.48, "PBEsol on the mesh": -9.06}, "core's_part_of_a_in_HSE06_MHz": 0.42, "axial_b_MHz": {"HSE06": -0.74, "DD-PBE0": -0.78, "r²SCAN": -1.0, "PBEsol": -0.86, "PBEsol on the mesh": -0.88}, "principal_values_in_HSE06_MHz": [-13.3, -11.1, -10.9], "axis_of_b_in_HSE06": "0.00 -0.08 1.00", "quadrupole_coupling_eQVzz/h_MHz": {"HSE06": -17.8, "DD-PBE0": -17.4, "r²SCAN": -16.2, "PBEsol": -16.3, "PBEsol on the mesh": -16.5}, "η_in_HSE06": 0.22}, {"nucleus": "⁶⁹Ga", "count": 2, "place_Å": "1.87 1.06 2.34", "from_the_nearest_atom_with_the_most_spin_Å": 2.41, "neighbours": "3 N at 1.89 to 1.91 Å and 1 As at 2.41 Å", "spin_on_each_atom": {"HSE06": 0.066, "DD-PBE0": 0.065, "r²SCAN": 0.055, "PBEsol": 0.058, "PBEsol on the mesh": 0.062}, "spin_in_its_sphere_in_HSE06": {"s": -0.007, "p": 0.03, "d": 0.022}, "isotropic_a_MHz": {"HSE06": -80.7, "DD-PBE0": -72.2, "r²SCAN": -67.3, "PBEsol": -33.3, "PBEsol on the mesh": -34.2}, "axial_b_MHz": {"HSE06": 14.7, "DD-PBE0": 14.2, "r²SCAN": 12.4, "PBEsol": 11.5, "PBEsol on the mesh": 12.3}, "principal_values_in_HSE06_MHz": [-95.8, -95.0, -51.2], "axis_of_b_in_HSE06": "0.82 0.48 0.31", "quadrupole_coupling_eQVzz/h_MHz": {"HSE06": 54.1, "DD-PBE0": 52.0, "r²SCAN": 46.7, "PBEsol": 43.9, "PBEsol on the mesh": 45.5}, "η_in_HSE06": 0.14}, {"nucleus": "⁶⁹Ga", "count": 1, "place_Å": "0.00 -2.15 2.33", "from_the_nearest_atom_with_the_most_spin_Å": 2.39, "neighbours": "3 N at 1.89 to 1.91 Å and 1 As at 2.39 Å", "spin_on_each_atom": {"HSE06": 0.059, "DD-PBE0": 0.058, "r²SCAN": 0.05, "PBEsol": 0.053, "PBEsol on the mesh": 0.055}, "spin_in_its_sphere_in_HSE06": {"s": -0.007, "p": 0.027, "d": 0.02}, "isotropic_a_MHz": {"HSE06": -71.8, "DD-PBE0": -64.6, "r²SCAN": -60.7, "PBEsol": -30.2, "PBEsol on the mesh": -32.1}, "axial_b_MHz": {"HSE06": 13.2, "DD-PBE0": 12.7, "r²SCAN": 11.3, "PBEsol": 10.4, "PBEsol on the mesh": 11.0}, "principal_values_in_HSE06_MHz": [-85.4, -84.6, -45.4], "axis_of_b_in_HSE06": "0.00 0.95 -0.31", "quadrupole_coupling_eQVzz/h_MHz": {"HSE06": 49.5, "DD-PBE0": 47.5, "r²SCAN": 42.7, "PBEsol": 40.1, "PBEsol on the mesh": 41.4}, "η_in_HSE06": 0.18}, {"nucleus": "⁶⁹Ga", "count": 1, "place_Å": "0.00 -0.02 4.77", "from_the_nearest_atom_with_the_most_spin_Å": 3.51, "neighbours": "4 N at 1.95 to 1.96 Å", "spin_on_each_atom": {"HSE06": -0.001, "DD-PBE0": -0.001, "r²SCAN": 0.0, "PBEsol": 0.001, "PBEsol on the mesh": 0.001}, "spin_in_its_sphere_in_HSE06": {"s": -0.001, "p": 0.002, "d": 0.001}, "isotropic_a_MHz": {"HSE06": -13.5, "DD-PBE0": -13.3, "r²SCAN": -13.4, "PBEsol": -10.1, "PBEsol on the mesh": -8.92}, "axial_b_MHz": {"HSE06": -0.38, "DD-PBE0": -0.43, "r²SCAN": -0.44, "PBEsol": -0.54, "PBEsol on the mesh": -0.54}, "principal_values_in_HSE06_MHz": [-14.3, -13.2, -13.1], "axis_of_b_in_HSE06": "0.00 0.02 1.00", "quadrupole_coupling_eQVzz/h_MHz": {"HSE06": -2.5, "DD-PBE0": -2.5, "r²SCAN": -2.12, "PBEsol": -2.25, "PBEsol on the mesh": -2.27}, "η_in_HSE06": 0.43}, {"nucleus": "⁶⁹Ga", "count": 2, "caution": "Some of these results are doubtful; see the notes after them.", "place_Å": "-3.22 3.72 2.18", "from_the_nearest_atom_with_the_most_spin_Å": 5.01, "neighbours": "4 N at 1.92 to 1.97 Å", "spin_on_each_atom": {"HSE06": 0.005, "DD-PBE0": 0.006, "r²SCAN": 0.005, "PBEsol": 0.007, "PBEsol on the mesh": 0.007}, "spin_in_its_sphere_in_HSE06": {"s": -0.001, "p": 0.005, "d": 0.004}, "isotropic_a_MHz": {"HSE06": -10.8, "DD-PBE0": -10.1, "r²SCAN": -11.2, "PBEsol": -4.77, "PBEsol on the mesh": -1.28}, "axial_b_MHz": {"HSE06": 2.47, "DD-PBE0": 2.52, "r²SCAN": 2.46, "PBEsol": 2.46, "PBEsol on the mesh": 2.56}, "principal_values_in_HSE06_MHz": [-13.6, -13.0, -5.87], "axis_of_b_in_HSE06": "0.83 -0.44 -0.35", "quadrupole_coupling_eQVzz/h_MHz": {"HSE06": 12.5, "DD-PBE0": 12.3, "r²SCAN": 11.4, "PBEsol": 10.9, "PBEsol on the mesh": 11.1}, "η_in_HSE06": 0.68, "notes_on_the_results": {"caution": ["Between the one k-point and the mesh, PBEsol differs by over a third in this shell's largest hyperfine coupling, so every method is rough there."]}}, {"nucleus": "¹⁴N", "count": 4, "place_Å": "-1.61 2.78 1.54", "from_the_nearest_atom_with_the_most_spin_Å": 3.23, "neighbours": "4 Ga at 1.91 to 1.97 Å", "spin_on_each_atom": {"HSE06": 0.1, "DD-PBE0": 0.099, "r²SCAN": 0.098, "PBEsol": 0.091, "PBEsol on the mesh": 0.09}, "spin_in_its_sphere_in_HSE06": {"s": 0.004, "p": 0.073}, "isotropic_a_MHz": {"HSE06": 3.59, "DD-PBE0": 3.24, "r²SCAN": 4.68, "PBEsol": 2.52, "PBEsol on the mesh": 2.69}, "core's_part_of_a_in_HSE06_MHz": -2.74, "axial_b_MHz": {"HSE06": 2.66, "DD-PBE0": 2.61, "r²SCAN": 2.54, "PBEsol": 2.21, "PBEsol on the mesh": 2.23}, "principal_values_in_HSE06_MHz": [8.9, 1.03, 0.85], "axis_of_b_in_HSE06": "-0.50 0.87 -0.01", "quadrupole_coupling_eQVzz/h_MHz": {"HSE06": -0.49, "DD-PBE0": -0.48, "r²SCAN": -0.43, "PBEsol": -0.38, "PBEsol on the mesh": -0.38}, "η_in_HSE06": 0.77}, {"nucleus": "¹⁴N", "count": 2, "place_Å": "-1.62 -2.80 1.54", "from_the_nearest_atom_with_the_most_spin_Å": 3.24, "neighbours": "4 Ga at 1.91 to 1.97 Å", "spin_on_each_atom": {"HSE06": 0.095, "DD-PBE0": 0.095, "r²SCAN": 0.095, "PBEsol": 0.088, "PBEsol on the mesh": 0.086}, "spin_in_its_sphere_in_HSE06": {"s": 0.004, "p": 0.07}, "isotropic_a_MHz": {"HSE06": 3.36, "DD-PBE0": 3.04, "r²SCAN": 4.46, "PBEsol": 2.37, "PBEsol on the mesh": 2.62}, "core's_part_of_a_in_HSE06_MHz": -2.61, "axial_b_MHz": {"HSE06": 2.52, "DD-PBE0": 2.48, "r²SCAN": 2.44, "PBEsol": 2.13, "PBEsol on the mesh": 2.11}, "principal_values_in_HSE06_MHz": [8.41, 0.93, 0.75], "axis_of_b_in_HSE06": "0.48 0.88 0.03", "quadrupole_coupling_eQVzz/h_MHz": {"HSE06": -0.47, "DD-PBE0": -0.46, "r²SCAN": -0.42, "PBEsol": -0.38, "PBEsol on the mesh": -0.37}, "η_in_HSE06": 0.85}], "agreement_between_methods": {"about": "Each is against HSE06. The overlap is 1 − Σ|s − s′|/Σ(|s| + |s′|) over all atoms, and is 1 where their spins are the same. The counts and the mean are over the shells above that have a principal value of 5 MHz or more in HSE06, and the mean is of the changes' sizes, in the principal value whose axis lies nearest to that of HSE06's largest.", "DD-PBE0": {"overlap_of_the_atoms'_spins": 0.98, "shells_with_the_same_sign_of_a": "8 of 8", "same_strongest_shell": true, "mean_change_in_the_largest_principal_value_percent": 5}, "r²SCAN": {"overlap_of_the_atoms'_spins": 0.92, "shells_with_the_same_sign_of_a": "8 of 8", "same_strongest_shell": true, "mean_change_in_the_largest_principal_value_percent": 11}, "PBEsol": {"overlap_of_the_atoms'_spins": 0.86, "shells_with_the_same_sign_of_a": "8 of 8", "same_strongest_shell": true, "mean_change_in_the_largest_principal_value_percent": 34}}, "host_crystal": {"space_group": "P6_3mc", "primitive_cell_Å": ["3.1839 0.0000 0.0000", "-1.5920 2.7574 0.0000", "0.0000 0.0000 5.1846"], "supercell_matrix": [[3, -1, 1], [-2, -3, 2], [1, -2, -2]], "nearest_image_Å": 12.6}, "run_times": ["a rough start in PBEsol or PBEsol+U, an HSE06 relaxation, and the couplings in HSE06 and then in the three other methods, and in PBEsol on a mesh, in VASP (156 atoms): 6,706 s on 32 vCPUs (AMD EPYC).", "a rough start in PBEsol or PBEsol+U and an HSE06 relaxation of the other state, in VASP (156 atoms): 3,789 s on 32 vCPUs (AMD EPYC)."]}